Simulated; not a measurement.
{"formula": "BaMn2As2", "space_group": "I4/mmm", "property": "quasiparticle band gap", "method": {"name": "G₀W₀ from r²SCAN, without phonons or spin–orbit coupling, but for the values that name the coupling", "program": "VASP 6.6.1", "known_error": "In our tests on 16 magnetic insulators of 3d metals, G₀W₀ from r²SCAN missed the measured gap, mostly an optical one, by 0.35 eV on average and by 1.1 at worst, and was usually too narrow."}, "notes": ["VASP gives the quasiparticle levels, in the ground state's magnetic order, and our own scripts extrapolate them in k-points and basis and interpolate them between k-points.", "Coordinates of k are in the reciprocal axes of the conventional cell.", "The remaining notes are on the crystal's structure and ground state.", "r²SCAN can choose the wrong magnetic order, or give one to a crystal that really has none."], "values": {"band_gap_eV": 0.69, "gap_type": "indirect", "valence_top_at": "Γ", "conduction_bottom_at": "near k = (0, 0, 0.67)", "least_direct_gap_eV": 0.92, "least_direct_gap_at": "Γ", "numerical_error_eV": 0.07, "band_gap_with_spin_orbit_eV": 0.64, "band_gap_in_r²SCAN_eV": 0.59, "quasiparticle_weight_at_valence_top": 0.7, "quasiparticle_weight_at_conduction_bottom": 0.74}, "measured": ["Measured: band gap 0.86 eV (single crystal, infrared transmission)."], "structure": {"cell": {"a": 4.162, "c": 13.491}, "sites": [["Ba", "2a", 0, 0, 0], ["Mn", "4d", 0, 0.5, 0.25], ["As", "4e", 0, 0, 0.3593]], "relaxed_in": "r²SCAN", "starting_structure": "a calculated one from the Materials Project"}, "ground_state": {"method": "r²SCAN", "program": "our DFT code", "energy_above_hull_meV_per_atom": 0, "band_gap_eV": 0.59, "magnetic_order": "antiferromagnetic"}, "notes_on_the_results": {"notes": ["By their charge within the atoms' spheres, the states at the top are 53% Mn d and 16% As p, and those at the bottom 25% Mn d. At the bottom, most of the charge lies between the spheres. In these runs r²SCAN's own gap is 0.59 eV. The electrons' permittivity ε∞, in the RPA on r²SCAN's orbitals, is 11.9 on the finest mesh, and 14.7 on the one before. The quasiparticles' weights Z are 0.70 at the top and 0.74 at the bottom.", "Convergence: meshes of 16, 27 and 75 k-points, with the screening and the empty bands cut off at 100 eV, put the two edge states 0.59 eV apart. Extrapolating the mesh changes that by +0.02 eV, and extrapolating the basis by +0.08 eV. These steps are numerical, and only their sum is G₀W₀'s gap. The basis's effect was found on a coarse mesh, with cutoffs of up to 400 eV, and carried to these states by a fit on their orbitals. The gap's numerical error is about ±0.07 eV, mostly from the basis.", "With spin–orbit coupling and the spins along c, the gap is 0.64 eV. The shifts are those of like states in self-consistent r²SCAN+U, at the edges' k-points and others near them in energy. That run has a U of 4 eV, starts from the collinear filling of the d orbitals, and tries no other."]}, "run_times": {"this_property": ["Our DFT code, r²SCAN single point with band energies (5 atoms, 400 k-points, bands at 16 k-points, spin-polarised): 14 s on 4 vCPUs (AMD EPYC)."]}}